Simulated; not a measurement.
{"subject": "A step of wet etching: the Si–Ge bond of SiH(SiH₃)₂–GeH₃, attacked in water by HF₂⁻, with 3 further water molecules", "context": "The cluster is a free molecule that stands for one site of SiGe, with no lattice to hold it. The etchant is met in buffered and dilute HF. Clusters and etchants are crossed systematically, so this needn't be a workable etch, and one step's rate isn't a film's etch rate.", "cluster_smiles": "[SiH3][SiH:1]([SiH3])[GeH3:2]", "etchant_smiles": "[F-:3].F", "numbered_atoms": "1 is the centre, 2 leaves it, and 3 or an atom like it attacks. Protons on N, O, S and halogens are free to move, so the names are of the starting forms.", "total_charge": -1, "method": {"search": "A learned potential (OrbMol-v2), with a correction for the solvent that we fitted to DFT, searched at random for the complexes, intermediates and saddles, with protons passing directly or by way of the other molecules. It kept only paths on which the named etchant breaks the named bond, though a water may bind the centre too, and which leave the cluster's other bonds whole. So an attack by another of the molecules, on another bond or on a capping group may be faster. Most of that search ran on a quicker network that we taught to copy the potential, which then refined the lowest. All structures are closed shells, so no path by way of radicals, or of the solid's own electrons and holes, was searched.", "structures_and_vibrations": "B3LYP-D4 in PySCF, in a C-PCM continuum of water with SMD's radii (but at least 2 Å for metals), then converged the lowest candidates, followed each saddle downhill to both its ends by relaxations in short steps, and gave the vibrations, by differences of its forces. Its basis is def2-SVP on H to F, and def2-TZVP on heavier atoms without the main groups' f functions, with diffuse functions on N, chalcogens and halogens. Every structure, vibration and energy here is from DFT or beyond. ", "energies": "Final energies are single points by PySCF, in the def2-TZVPD basis with density fitting, in SMD's continuum of water at 25 °C, with SMD18's radii for Br and I and at least 2 Å for each metal. Elements past Kr have def2's scalar-relativistic core potentials, and there is no other relativity, no spin–orbit coupling and no counterpoise correction. The second continuum is C-PCM, with 1.2 times the van der Waals radii (1.32 Å for H, and at least 2.4 Å for metals) and no surface tensions. The values in a vacuum are on the same structures. There most ions with two or more negative charges don't bind their last electrons, which only the basis holds in. CCSD(T) is a composite estimate of its basis limit in a vacuum, with ωB97M-V's solvation energy added: Hartree–Fock in quadruple zeta, MP2's correlation extrapolated from triple and quadruple zeta (both by PySCF), and Psi4's DLPNO-CCSD(T) less its local MP2 in triple zeta, with its normal cut-offs, but for a tight one on pairs and looser ones on triples. The bases are jun-cc-pV(n+d)Z for H, B to F and Al to Cl, cc-pwCVnZ for the d block, and aug-cc-pwCVnZ less its highest diffuse shell for the heavier p block, with core potentials from Cu on. The d block's outer cores and the heavier p block's d shells are correlated, and other cores are frozen. On 14 small reactions of ours, the local approximation was 0.014 eV (0.6% of their mean size) from canonical CCSD(T) on average, and at most 0.04 eV (3%), and bound every complex a little too weakly.", "charges_and_bond_orders": "Charges, Wiberg's bond orders (both in intrinsic atomic orbitals) and frontier levels are ωB97M-V's in SMD. Atoms are numbered by their lines in that point's own structure, and angles are in degrees.", "free_energies": "A free energy adds to each method's energy the zero-point and thermal terms of a rigid rotor and harmonic oscillator, with Grimme's free-rotor entropy for soft modes, at 1 mol/L. Each state is the lowest arrangement that was found for it, with no symmetry number or entropy of conformers, so values are for one bond. Changes of conformer and of hydrogen bonds, the moves of protons away from an intermediate's centre or within the reactants' and products' complexes, and a metal's uptake of water are all taken to be fast.", "barriers_and_rates": "The barrier is the largest rise in free energy along the path, from the separate reactants, their complex, or any intermediate that is reached before that rise's top. B3LYP-D4, with estimated thermal terms, judges which minima off the path are so reached. But where such a minimum seemed deep enough to raise the barrier, and its way in lay within about 30 kJ/mol of that top, ωB97M-V at 25 °C settles it for all methods. Every method's barrier is along the path that is lowest by ωB97M-V, which needn't be its own lowest. Rates are Eyring's, with no tunnelling or recrossing. The continuum is that of pure water at 25 °C at every temperature, which is a rough stand-in for a hot or concentrated bath, and its own entropy is counted in the energy. Bringing molecules together costs a gas's entropy here, so a barrier from the separate reactants probably grows too fast with temperature, by roughly 15 kJ/mol in 100 K, and these rates give no reliable activation energy."}, "known_errors": "These calculations missed their check against measurements, in every method. On 31 measured rates of molecules in water, ωB97M-V's barriers are 13 kJ/mol (17%) off on average, which is over a hundredfold in rate. It orders 49 of 53 clearly different pairs of molecules' rates rightly, but its differences are about as far off as the measured ones are large. Against 19 etch rates of Si, Ge and their compounds, each taken as one site's barrier, it's 27 kJ/mol (30%) off, and orders only 16 of 21 clear pairs rightly, so it doesn't predict selectivities. Its 22 activation energies are 30 kJ/mol (51%) too low on average. No molecule tested an oxidation, fluoride's attack on Si, or any bond of Si or Ge but Si–O, and nothing tested HfO₂, ZrO₂, a low-k film or any III–V compound but AlN. For bonds of Ge, ωB97M-V rightly makes SiGe slower than Si in TMAH, but with a barrier 40 kJ/mol (46%) too high. That of Ge in H₂O₂ is 57 (83%) too high, which wrongly makes it slower than Si there, though it really etches far faster. In our own tests, three new searches in place of the one, with an earlier and less thorough way of following them up, moved 102 barriers by 4 kJ/mol (6%) on average, 13 of them by over 10, and by at most 26. Converging and vibrating the structures again in a triple-zeta basis on every atom moved 21 smaller cases' barriers by 1.2 kJ/mol (1.4%) on average, and by at most 4. The forces leave out the grid's response. Adding it, on a finer grid, moved 34 structures' free energies by 0.3 kJ/mol on average (0.4% of a typical barrier), and by at most 3.", "separate_reactants": {"about": "The zero of every level is the cluster alone at 1 mol/L, and the etchant together with its waters at 1 mol/L, each in the continuum. The etchant's waters are arranged as in a further search, for forms with fewer hydrogen bonds, whose softer vibrations lower the free energy. ", "cluster": {"centre": "Si2", "centre's_charge": 0.04, "centre's_neighbours": [{"atoms": "Si2–Ge4", "group": "GeH₃, which leaves", "length_ang": 2.394, "bond_order": 0.99, "charge": 0.25}, {"atoms": "Si2–Si1", "group": "SiH₃", "length_ang": 2.345, "bond_order": 1.0, "charge": 0.41, "angle_from_the_leaving_atom": 110}, {"atoms": "Si2–Si3", "group": "SiH₃", "length_ang": 2.345, "bond_order": 1.0, "charge": 0.41, "angle_from_the_leaving_atom": 110}, {"atoms": "Si2–H8", "group": "H", "length_ang": 1.491, "bond_order": 0.96, "charge": -0.1, "angle_from_the_leaving_atom": 109}], "highest_filled_eV": -9.611, "lowest_empty_eV": 1.115}, "etchant_with_its_waters": {"molecules": "HF₂⁻ + 3 H₂O", "highest_filled_eV": -11.33, "imaginary_modes_counted_as_real_per_cm": ["52i"]}}, "mechanism": "associative: the centre takes a new group, and the bond breaks afterwards", "lowest_path_found": [{"point": "the reactants' complex", "molecules": "GeSi₃H₁₀ + HF₂⁻ + 3 H₂O", "free_energy_at_25_C_kJ_per_mol": {"ωB97M-V": 40.2, "PBE0-D3(BJ)": 38.5, "r²SCAN-D4": 36.6, "LC-ωPBE-D3(BJ)": 40.7, "ωB97M-V in C-PCM": 41.5}, "energy_without_thermal_terms_by_ωB97M-V_kJ_per_mol": -24.4, "centre": "Si2", "centre's_charge": 0.04, "centre's_neighbours": [{"atoms": "Si2–Ge4", "group": "GeH₃, which leaves", "length_ang": 2.393, "bond_order": 0.99, "charge": 0.24}, {"atoms": "Si2–Si1", "group": "SiH₃", "length_ang": 2.344, "bond_order": 1.0, "charge": 0.41, "angle_from_the_leaving_atom": 109}, {"atoms": "Si2–Si3", "group": "SiH₃", "length_ang": 2.343, "bond_order": 1.0, "charge": 0.4, "angle_from_the_leaving_atom": 109}, {"atoms": "Si2–H13", "group": "H", "length_ang": 1.485, "bond_order": 0.96, "charge": -0.1, "angle_from_the_leaving_atom": 110}], "imaginary_modes_counted_as_real_per_cm": ["18i"]}, {"point": "saddle 1", "what": "Between the two ends of its descents, Si2–F5 forms.", "unstable_mode_per_cm": "38i", "that_mode_mostly_changes": ["Si2–F5"], "free_energy_at_25_C_kJ_per_mol": {"ωB97M-V": 72.7, "PBE0-D3(BJ)": 74.8, "r²SCAN-D4": 68.9, "LC-ωPBE-D3(BJ)": 83.3, "ωB97M-V in C-PCM": 63.7}, "energy_without_thermal_terms_by_ωB97M-V_kJ_per_mol": 1.6, "centre": "Si2", "centre's_charge": 0.31, "centre's_neighbours": [{"atoms": "Si2–Ge4", "group": "GeH₃, which leaves", "length_ang": 2.506, "bond_order": 0.81, "charge": 0.04}, {"atoms": "Si2–Si1", "group": "SiH₃", "length_ang": 2.339, "bond_order": 0.98, "charge": 0.37, "angle_from_the_leaving_atom": 93}, {"atoms": "Si2–Si3", "group": "SiH₃", "length_ang": 2.338, "bond_order": 0.98, "charge": 0.38, "angle_from_the_leaving_atom": 93}, {"atoms": "Si2–F5", "group": "F", "length_ang": 2.04, "bond_order": 0.21, "charge": -0.66, "hydrogen_bonds_accepted": 2, "angle_from_the_leaving_atom": 176}, {"atoms": "Si2–H13", "group": "H", "length_ang": 1.485, "bond_order": 0.92, "charge": -0.13, "angle_from_the_leaving_atom": 93}]}, {"point": "intermediate 1", "what": "an adduct", "molecules": "GeSi₃H₁₀F⁻ + HF + 3 H₂O", "free_energy_at_25_C_kJ_per_mol": {"ωB97M-V": 69.0, "PBE0-D3(BJ)": 71.2, "r²SCAN-D4": 65.4, "LC-ωPBE-D3(BJ)": 80.5, "ωB97M-V in C-PCM": 59.8}, "energy_without_thermal_terms_by_ωB97M-V_kJ_per_mol": -0.1, "centre": "Si2", "centre's_charge": 0.34, "centre's_neighbours": [{"atoms": "Si2–Ge4", "group": "GeH₃, which leaves", "length_ang": 2.527, "bond_order": 0.78, "charge": 0.02}, {"atoms": "Si2–Si1", "group": "SiH₃", "length_ang": 2.34, "bond_order": 0.98, "charge": 0.36, "angle_from_the_leaving_atom": 91}, {"atoms": "Si2–Si3", "group": "SiH₃", "length_ang": 2.339, "bond_order": 0.98, "charge": 0.37, "angle_from_the_leaving_atom": 91}, {"atoms": "Si2–F5", "group": "F", "length_ang": 1.975, "bond_order": 0.23, "charge": -0.65, "hydrogen_bonds_accepted": 2, "angle_from_the_leaving_atom": 176}, {"atoms": "Si2–H13", "group": "H", "length_ang": 1.487, "bond_order": 0.92, "charge": -0.13, "angle_from_the_leaving_atom": 91}]}, {"point": "saddle 2", "what": "Between the two ends of its descents, Si2–Ge4 breaks, H20 moves from F5 to O9 and H26 moves from O9 to Ge4.", "unstable_mode_per_cm": "1234i", "that_mode_mostly_changes": ["O9–H26", "Ge4–H26"], "free_energy_at_25_C_kJ_per_mol": {"ωB97M-V": 121.3, "PBE0-D3(BJ)": 127.6, "r²SCAN-D4": 110.8, "LC-ωPBE-D3(BJ)": 138.0, "ωB97M-V in C-PCM": 113.1}, "energy_without_thermal_terms_by_ωB97M-V_kJ_per_mol": 63.2, "centre": "Si2", "centre's_charge": 0.72, "centre's_neighbours": [{"atoms": "Si2–Ge4", "group": "GeH₃, which leaves", "length_ang": 3.926, "bond_order": 0, "charge": -0.15}, {"atoms": "Si2–Si1", "group": "SiH₃", "length_ang": 2.352, "bond_order": 0.97, "charge": 0.37, "angle_from_the_leaving_atom": 85}, {"atoms": "Si2–Si3", "group": "SiH₃", "length_ang": 2.353, "bond_order": 0.97, "charge": 0.37, "angle_from_the_leaving_atom": 81}, {"atoms": "Si2–F6", "group": "F", "length_ang": 1.655, "bond_order": 0.59, "charge": -0.6, "hydrogen_bonds_accepted": 0, "angle_from_the_leaving_atom": 162}, {"atoms": "Si2–H13", "group": "H", "length_ang": 1.486, "bond_order": 0.92, "charge": -0.15, "angle_from_the_leaving_atom": 57}], "other_changing_bonds": [{"atoms": "Ge4–H26", "length_ang": 1.874, "bond_order": 0.53}, {"atoms": "F5–H20", "length_ang": 1.396, "bond_order": 0.22}, {"atoms": "O9–H20", "length_ang": 1.049, "bond_order": 0.62}, {"atoms": "O9–H26", "length_ang": 1.236, "bond_order": 0.4}]}, {"point": "the products' complex", "molecules": "Si₃H₇F₂⁻ + GeH₄ + 3 H₂O", "free_energy_at_25_C_kJ_per_mol": {"ωB97M-V": -26.6, "PBE0-D3(BJ)": 3.8, "r²SCAN-D4": -12.8, "LC-ωPBE-D3(BJ)": -9.5, "ωB97M-V in C-PCM": -26.4}, "energy_without_thermal_terms_by_ωB97M-V_kJ_per_mol": -89.7, "centre": "Si2", "centre's_charge": 0.78, "centre's_neighbours": [{"atoms": "Si2–Ge4", "group": "GeH₄, which leaves", "length_ang": 4.333, "bond_order": 0, "charge": 0.39}, {"atoms": "Si2–Si1", "group": "SiH₃", "length_ang": 2.349, "bond_order": 0.96, "charge": 0.34}, {"atoms": "Si2–Si3", "group": "SiH₃", "length_ang": 2.351, "bond_order": 0.96, "charge": 0.33}, {"atoms": "Si2–F5", "group": "F", "length_ang": 1.738, "bond_order": 0.45, "charge": -0.67, "hydrogen_bonds_accepted": 0}, {"atoms": "Si2–F6", "group": "F", "length_ang": 1.966, "bond_order": 0.29, "charge": -0.64, "hydrogen_bonds_accepted": 2}, {"atoms": "Si2–H13", "group": "H", "length_ang": 1.486, "bond_order": 0.91, "charge": -0.17}]}], "barrier": {"at_25_C_kJ_per_mol": {"ωB97M-V": 121.3, "PBE0-D3(BJ)": 127.6, "r²SCAN-D4": 110.8, "LC-ωPBE-D3(BJ)": 138.0, "ωB97M-V in C-PCM": 113.1}, "range_over_the_methods_kJ_per_mol": 27.2, "that_range_as_percent_of_ωB97M-V's_barrier": 22, "by_ωB97M-V_it_runs": "from the separate reactants to saddle 2", "its_parts_by_ωB97M-V_kJ_per_mol": {"energy_in_a_vacuum": 18.8, "the_continuum": 44.4, "zero_point_energy": -3.5, "thermal_enthalpy": -4.4, "minus_T_times_entropy": 66.0}, "the_same_rise_by_the_structures'_B3LYP-D4_kJ_per_mol": 130.7}, "rates": [{"celsius": 25, "barrier_by_ωB97M-V_kJ_per_mol": 121.3, "log10_of_the_rate_per_second_with_1_mol_per_L_of_etchant": {"ωB97M-V": -8.5, "PBE0-D3(BJ)": -9.6, "r²SCAN-D4": -6.6, "LC-ωPBE-D3(BJ)": -11.4, "ωB97M-V in C-PCM": -7.0}, "log10_of_the_dilute_rate_constant_from_the_separate_reactants_by_ωB97M-V_L_per_mol_s": -8.5}, {"celsius": 80, "barrier_by_ωB97M-V_kJ_per_mol": 133.0, "log10_of_the_rate_per_second_with_1_mol_per_L_of_etchant": {"ωB97M-V": -6.8, "PBE0-D3(BJ)": -7.7, "r²SCAN-D4": -5.2, "LC-ωPBE-D3(BJ)": -9.3, "ωB97M-V in C-PCM": -5.6}}], "net_reaction": {"about": "That bond's reaction with the neutral reagent, between separate molecules in the continuum with no explicit water, each at 1 mol/L but for water, which is pure. Against eight measured equilibria, ωB97M-V's net reactions are 28 kJ/mol (109%) too favourable for the four in which HF replaces a borate's OH, and 6 (47%) off on average for the rest. Against the NBS tables (Wagman et al., J. Phys. Chem. Ref. Data 11, Suppl. 2, 1982), ωB97M-V in SMD hydrates a lone HF 14 kJ/mol (43%) too weakly, and a water 4 kJ/mol (16%) too strongly, which by itself makes the side with HF too high.", "smiles": "F + [SiH3][SiH]([SiH3])[GeH3] >> F[SiH]([SiH3])[SiH3] + [GeH4]", "free_energy_at_25_C_kJ_per_mol": {"ωB97M-V": -77.3, "PBE0-D3(BJ)": -57.9, "r²SCAN-D4": -73.2, "LC-ωPBE-D3(BJ)": -66.4, "CCSD(T)": -70.7, "ωB97M-V in C-PCM": -78.8}, "energy_without_thermal_terms_by_ωB97M-V_kJ_per_mol": -67.2}, "other_saddles_or_held_points": {"about": "These are the structures' own B3LYP-D4 energies, with no thermal terms, above the reactants' complex. None is on the paths above.", "list": [{"between": ["intermediate 1", "an intermediate with the bond broken and a new group on the centre"], "is_a_saddle": false, "energy_kJ_per_mol": 78.1, "changing_bonds_ang": ["Si–Ge 3.91"]}, {"between": ["the reactants' complex", "an intermediate with the bond broken and a new group on the centre"], "is_a_saddle": true, "energy_kJ_per_mol": 85.7, "changing_bonds_ang": ["Si–Ge 3.02"]}]}, "starts_in_the_search": 9233, "series": ["SiH–GeH₃, with SiH₃ or GeH₃ on the centre, in which what changes is the number of GeH₃ groups on the centre", "SiH(SiH₃)₂–GeH₃ with each etchant"], "structures_ang": {"the separate cluster": ["Si 1.627 1.515 -0.111", "Si -0.474 0.474 -0.096", "Si -0.843 -0.536 1.988", "Ge -0.568 -1.183 -1.822", "H 1.716 2.557 0.947", "H 2.687 0.503 0.139", "H 1.893 2.158 -1.426", "H -1.531 1.496 -0.341", "H -0.797 0.468 3.085", "H -2.167 -1.211 2.024", "H 0.210 -1.555 2.241", "H 0.528 -2.243 -1.591", "H -0.344 -0.548 -3.210", "H -1.937 -1.895 -1.826"], "the reactants' complex": ["Si -0.109 -3.213 1.299", "Si 0.054 -1.283 -0.020", "Si -1.383 -1.471 -1.862", "Ge 2.304 -1.046 -0.797", "F -2.293 1.816 2.058", "F -0.165 2.102 2.838", "O 1.635 2.316 0.917", "O -2.395 1.957 -0.673", "O 0.278 2.306 -1.460", "H -1.495 -3.404 1.807", "H 0.809 -3.140 2.468", "H 0.259 -4.407 0.492", "H -0.318 -0.101 0.799", "H -1.082 -2.741 -2.579", "H -1.194 -0.348 -2.816", "H -2.808 -1.506 -1.441", "H 2.754 -2.350 -1.490", "H 3.273 -0.764 0.369", "H 2.426 0.101 -1.822", "H -1.254 1.951 2.442", "H 0.974 2.249 1.653", "H 2.093 3.156 1.065", "H -1.460 2.044 -0.961", "H -2.350 1.890 0.305", "H 0.654 1.575 -1.973", "H 0.792 2.309 -0.614"], "saddle 1": ["Si 0.346 -0.982 -1.383", "Si 0.030 1.295 -0.948", "Si 1.727 2.457 0.163", "Ge 0.877 1.970 -3.208", "F -0.785 0.802 0.855", "F -0.642 -4.578 1.561", "O 0.629 -0.603 2.587", "O -2.832 -0.868 0.956", "O -1.338 -2.488 2.566", "H 1.685 -1.184 -2.004", "H -0.665 -1.451 -2.373", "H 0.258 -1.882 -0.202", "H -1.296 1.925 -1.178", "H 3.041 1.870 -0.220", "H 1.750 3.884 -0.270", "H 1.650 2.446 1.650", "H 2.411 1.808 -3.457", "H 0.610 3.465 -3.574", "H 0.244 1.193 -4.408", "H -0.928 -3.693 1.969", "H 0.141 -0.011 1.959", "H 0.705 -0.095 3.408", "H -2.981 -1.216 0.064", "H -2.107 -0.200 0.856", "H -0.569 -1.867 2.661", "H -1.958 -1.995 1.968"], "intermediate 1": ["Si 0.346 -0.977 -1.397", "Si 0.006 1.287 -0.916", "Si 1.723 2.459 0.156", "Ge 0.879 1.967 -3.188", "F -0.790 0.814 0.829", "F -0.652 -4.586 1.572", "O 0.637 -0.603 2.574", "O -2.845 -0.877 0.980", "O -1.329 -2.490 2.579", "H 1.719 -1.163 -1.945", "H -0.605 -1.421 -2.456", "H 0.192 -1.913 -0.250", "H -1.305 1.931 -1.192", "H 3.026 1.836 -0.207", "H 1.772 3.871 -0.319", "H 1.647 2.497 1.644", "H 2.414 1.815 -3.445", "H 0.611 3.464 -3.554", "H 0.254 1.198 -4.399", "H -0.930 -3.697 1.980", "H 0.150 -0.008 1.953", "H 0.726 -0.096 3.395", "H -3.001 -1.234 0.092", "H -2.128 -0.206 0.865", "H -0.560 -1.869 2.664", "H -1.957 -1.998 1.987"], "saddle 2": ["Si 1.211 -1.322 -2.248", "Si -0.942 -0.376 -2.281", "Si -1.452 1.432 -0.864", "Ge -1.495 -2.382 1.048", "F 0.394 1.017 3.398", "F -1.136 0.206 -3.819", "O 1.143 2.921 1.834", "O 1.753 1.094 -0.107", "O 1.019 -0.709 1.786", "H 2.225 -0.330 -2.684", "H 1.560 -1.857 -0.913", "H 1.220 -2.448 -3.224", "H -1.969 -1.442 -2.150", "H -2.900 1.737 -1.024", "H -1.189 1.119 0.557", "H -0.680 2.633 -1.274", "H -1.402 -3.452 -0.108", "H -2.058 -3.296 2.206", "H -2.827 -1.653 0.620", "H 0.731 0.000 2.504", "H 0.810 2.230 2.481", "H 0.361 3.435 1.583", "H 1.599 1.843 0.524", "H 2.701 1.112 -0.305", "H 1.309 -0.162 1.005", "H 0.016 -1.350 1.455"], "the products' complex": ["Si 1.974 1.554 0.343", "Si -0.370 1.412 0.277", "Si -1.437 -0.644 0.676", "Ge 0.927 -0.021 4.155", "F -0.670 2.108 1.841", "F -0.043 0.662 -1.511", "O 1.131 -1.658 -2.162", "O -1.275 -2.329 -3.499", "O -2.084 0.370 -3.215", "H 2.514 2.170 1.588", "H 2.586 0.201 0.221", "H 2.489 2.361 -0.801", "H -1.126 2.469 -0.443", "H -2.058 -0.752 2.025", "H -0.471 -1.772 0.546", "H -2.515 -0.889 -0.324", "H -0.572 0.007 4.499", "H 1.116 -0.514 2.711", "H 1.520 1.390 4.301", "H -1.894 0.894 -4.008", "H 1.248 -2.156 -1.339", "H 0.755 -0.793 -1.876", "H -0.412 -2.220 -3.044", "H -1.651 -1.422 -3.473", "H 1.653 -0.983 5.114", "H -1.334 0.556 -2.602"]}, "run_times": ["search by a learned potential (OrbMol-v2) plus a model of solvation (26 atoms): 680 s on 32 vCPUs (Intel Xeon).", "convergence of saddles, with the descents to their ends, by B3LYP-D4 in C-PCM water, in PySCF, 5 runs (26 atoms): 534 to 1,520 s each on 8 vCPUs (AMD EPYC, Intel Xeon).", "relaxation of the lowest candidates by B3LYP-D4 in C-PCM water, in PySCF, 3 runs (26 atoms): 474 to 568 s each on 8 vCPUs (AMD EPYC).", "vibrations by B3LYP-D4 in C-PCM water, in PySCF, 6 runs (14 to 26 atoms): 124 to 1,102 s each on 16 vCPUs (AMD EPYC).", "search by a learned potential (OrbMol-v2) plus a model of solvation, 3 runs (11 to 14 atoms): 21 to 333 s each on 16 vCPUs (AMD EPYC).", "relaxation of the lowest candidates by B3LYP-D4 in C-PCM water, in PySCF, 5 runs (2 to 14 atoms): 12 to 144 s each on 4 vCPUs (AMD EPYC).", "vibrations by B3LYP-D4 in C-PCM water, in PySCF, 4 runs (2 to 12 atoms): 7 to 189 s each on 4 vCPUs (AMD EPYC).", "search by a learned potential (OrbMol-v2) plus a model of solvation, 2 runs (2 to 5 atoms): 11 to 15 s each on 4 vCPUs (AMD EPYC).", "def2-TZVPD single points in PySCF, in four functionals in SMD water, and in ωB97M-V also in C-PCM and a vacuum, 10 runs (2 to 26 atoms): 11 to 892 s each on 4 vCPUs (AMD EPYC, Intel Xeon)."]}